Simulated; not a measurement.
{"formula": "Y2O3", "space_group": "Ia-3", "property": "a dopant's or impurity's charge states, levels and formation energy", "of": {"defect": "Sr on Y's site", "site": ["Y", "8a", 0, 0, 0]}, "series": ["Guests on Y's site in Y2O3 (Ia-3)", "Sr on Y's site in different crystals"], "results": {"r²SCAN": {"method": {"name": "r²SCAN supercell at one k-point, searched from several starting structures in PBEsol, corrected for its size, and set against HSE06's band edges, with the energies of the states that are stable or nearly so from a larger supercell of 160 atoms", "program": "VASP 6.6.1 for the supercells and the alignment of the band edges, and our DFT code for the host's permittivities, gap in HSE06 and competing phases, with our own scripts for the search, the relaxations and the size correction", "known_error": "As it's run here, 23 levels of single acceptors were 0.20 eV from measured ones on average, or 48% of their mean depth, and mostly too deep. It gave no value for 1 more, which may be the harder ones. The tests of the method as it's run here weren't blind: the calculation, and our rules for which values count, were refined after results on those cases had been seen, though nothing was fitted to them. With earlier builds and no larger supercell, a blind test missed our pass mark on 15 acceptors, whose depths were 0.20 eV from measured ones on average (75% of the mean depth), and mostly too large. Localised holes have come out as much as 0.8 eV too deep, which for Zn in Ga₂O₃ was 108% of the measured depth. Formation energies were checked only for 8 interstitial 3d metals in Si, and were 0.43 eV (16%) from measured ones on average, and mostly too low.", "formation_energies": "They are VASP's, all shifted by under 0.01 eV, which is our DFT code's difference from it on single points at a charge of −1, each with its own elements. That is because VASP's PAW files here are lighter."}, "values": {"host_band_gap_in_HSE06_eV": 5.65, "stable_charges": [1, 0, -1], "transition_levels": [{"charges": "+1/0", "above_valence_band_eV": null, "below_conduction_band_eV": null}, {"charges": "0/-1", "rests_on": "the carrier's orbital in the distorted cell without it, which avoids self-interaction", "above_valence_band_eV": 1.03, "below_conduction_band_eV": 4.62, "kind": "hole localised at the defect"}], "formation_energy_with_fermi_level_at_valence_band_top_eV": {"+1": 1.34, "0": 1.71, "-1": 2.74}, "formation_energy_with_fermi_level_in_mid_gap_eV": -0.08, "growth_for_these_energies": {"favours_the_defect": "most", "chemical_potentials_from_elements_at_0_K_eV": {"Sr": -4.89, "Y": -8.04}, "in_equilibrium_with": ["O₂ gas at 1000 K and 1 bar", "solid SrY₂O₄ from the Materials Project"]}, "unpaired_electrons": {"+1": 0, "0": 1, "-1": 0}, "capture_of_a_carrier": {"charge_before": 0, "captures": "electron", "zero_phonon_line_eV": 4.62, "relaxation_energy_eV": 1.03, "mean_phonon_energy_meV": 49, "huang_rhys_factor": 21.0, "classical_barrier_to_nonradiative_capture_eV": 3.14, "emission_peak_if_radiative_eV": 3.6, "emission_width_at_300_K_eV": 0.62}, "further_charges_may_be_stable": true}, "bader_charges": {"method": "Bader's partition of r²SCAN's density in our DFT code, on VASP's structures and spins, in units of e. They are usually much smaller than formal charges.", "by_the_cell's_charge": {"+1": {"guest": 1.58, "atom_that_it_replaces": 2.22, "nearest_neighbours": [{"element": "O", "count": 6, "mean_charge": -1.35, "in_the_perfect_crystal": -1.47}]}, "−1": {"guest": 1.57, "atom_that_it_replaces": 2.22, "nearest_neighbours": [{"element": "O", "count": 6, "mean_charge": -1.47, "in_the_perfect_crystal": -1.47}]}}}, "second_code": {"method": "Our DFT code repeated the stable states in r²SCAN as single points on VASP's structures and spins, with its own PAW files and its own energies of the elements. It then searched each for a lower electronic state, with the spin free and the atoms held. The structures, the band edges, any change in a larger supercell and any hydrogen-like estimate are taken from the first calculation, so those aren't checked. For a localised carrier only the closed shell at its structure was repeated, since its energy is taken from that.", "levels_above_valence_band": {"(0/−1)": {"VASP_eV": 1.03, "dft_eV": 1.02, "difference_as_percent_of_the_gap": -0.1}}, "formation_energy_from_the_elements_in_mid_gap": {"VASP_eV": 3.06, "dft_eV": 3.06, "difference_as_percent": 0.2}, "search_by_charge": {"+1": "It found no state more than 0.05 eV lower.", "−1": "It found no state more than 0.05 eV lower."}}}, "HSE06": {"method": {"name": "HSE06 supercell at one k-point, with the atoms relaxed from where r²SCAN left them after a search in PBEsol, and corrected for its size, with r²SCAN's changes of energy in a larger supercell of 160 atoms", "program": "Our DFT code, after the semilocal runs in VASP 6.6.1, with our own scripts for the search, the relaxations and the size correction", "known_error": "As it's run here, 22 levels of single acceptors were 0.12 eV from measured ones on average, or 29% of their mean depth. It gave no value for 2 more, which may be the harder ones. The tests of the method as it's run here weren't blind: the calculation, and our rules for which values count, were refined after results on those cases had been seen, though nothing was fitted to them. It usually binds a localised hole less deeply than the study in r²SCAN does."}, "values": {"host_band_gap_eV": 5.65, "stable_charges": [1, -1], "transition_levels": [{"charges": "+1/-1", "above_valence_band_eV": 0.85, "below_conduction_band_eV": 4.81}], "further_charges_may_be_stable": true}}, "DD-RSH-CAM": {"method": {"name": "DD-RSH-CAM supercell at one k-point, with the atoms relaxed from where r²SCAN left them after a search in PBEsol, and corrected for its size, with r²SCAN's changes of energy in a larger supercell of 160 atoms", "program": "Our DFT code, after the semilocal runs in VASP 6.6.1, with our own scripts for the search, the relaxations and the size correction", "known_error": "As it's run here, 20 levels of single acceptors were 0.53 eV from measured ones on average, or 122% of their mean depth, and mostly too deep. We count that as a miss. It gave no value for 4 more, which may be the harder ones. The tests of the method as it's run here weren't blind: the calculation, and our rules for which values count, were refined after results on those cases had been seen, though nothing was fitted to them. Localised holes have come out over 1 eV too deep, which for Li in MgO is over 150% of the measured depth."}, "values": {"host_band_gap_eV": 7.08, "stable_charges": [1, -1], "further_charges_may_be_stable": true, "transition_levels": [{"charges": "+1/-1", "above_valence_band_eV": 1.93, "below_conduction_band_eV": 5.15}]}}}, "formation_energy_from_the_elements_in_mid_gap": {"about": "The guest comes from its element at 0 K, and any atom that it replaces returns to its own, so no compound limits their chemical potentials. The Fermi level is in the middle of HSE06's gap, and each method has its own lowest charge there. The elements have r²SCAN's structures and magnetic orders in each method, but for weak moments and moves worth under 0.05 eV, and any change that r²SCAN found in a larger supercell is added in each. Unless it's noted otherwise, the r²SCAN and rev-vdW-DF2 values are VASP's, shifted by our DFT code's difference from it on single points in r²SCAN. The HSE06 value comes from the same code and supercells as its levels, with no dispersion forces. The rev-vdW-DF2 value comes from single points in VASP on r²SCAN's structures and spins, at each charge within 0.5 eV of the lowest in r²SCAN. HSE06's and rev-vdW-DF2's formation energies haven't been checked against measurements. HSE06's value rests on elemental Y, and a hybrid is poorly suited to a metal with partly filled d bands.", "r²SCAN": {"program": "VASP, shifted towards our DFT code", "charge": -1, "energy_eV": 3.06}, "HSE06": {"program": "our DFT code", "charge": -1, "energy_eV": 3.17, "by_charge_with_fermi_level_at_valence_band_top_eV": {"+1": 4.3, "−1": 6.0}}, "rev-vdW-DF2": {"program": "VASP, shifted towards our DFT code", "charge": -1, "energy_eV": 2.75}, "agreement": {"on_the_sign": "they agree", "spread_eV": 0.42, "spread_as_percent_of_the_mean_size": 14}}, "explaining_quantities": {"about": "These are for the first supercell, and the charges that came out stable, except those whose energy is only an estimate. Each functional relaxes from the last one's structure, and stops once it's predicted to gain under 8 meV more (16 in r²SCAN, after its first step), so distances may be a few hundredths of an Å off its own minimum, or still the last one's. One k-point can split bonds that should be equal, by as much as 6% for a soft centre in a narrow gap, and so a splitting of that size doesn't show a real distortion. A guest's move off its site may be false too. Orbitals are Kohn–Sham ones at the supercell's one k-point, which misses the band edges, and count from that functional's own valence-band top with no correction for the cell's charge, so they aren't transition levels. The nearest atoms needn't all be bonded.", "host_band_edges_on_r²SCAN's_structure_with_the_mean_potentials_aligned": {"r²SCAN": {"valence_band_top_eV": 0.0, "conduction_band_bottom_eV": 4.67}, "HSE06": {"valence_band_top_eV": -0.74, "conduction_band_bottom_eV": 4.92}}, "host_static_permittivity_in_r²SCAN_principal_values": [12.8, 12.8, 12.8], "r²SCAN": {"moments_and_shares": "within VASP's atomic spheres", "nearest_atoms_of_the_replaced_atom_Å": {"O": [2.28, 2.28, 2.28, 2.28, 2.28, 2.28]}, "by_charge": {"+1": {"no_atom_moved_in_this_functional": true, "nearest_atoms_Å": {"O": [2.45, 2.46, 2.46, 2.47, 2.62]}, "guest_off_its_site_Å": 0.05, "largest_move_of_a_host_atom_Å": 0.93, "the_cell's_moment_μB": 0, "highest_filled_orbital": {"eV": 0.04, "percent_on_the_guest": 0}, "lowest_empty_orbital": {"eV": 3.46, "percent_on_the_guest": 2}}, "0": {"nearest_atoms_Å": {"O": [2.42, 2.45, 2.45, 2.46, 2.46, 2.57]}, "guest_off_its_site_Å": 0.04, "largest_move_of_a_host_atom_Å": 0.29, "percent_of_the_trapped_carrier_on_the_guest": 2}, "-1": {"no_atom_moved_in_this_functional": true, "nearest_atoms_Å": {"O": [2.46, 2.46, 2.46, 2.46, 2.46, 2.46]}, "guest_off_its_site_Å": 0.0, "largest_move_of_a_host_atom_Å": 0.19, "the_cell's_moment_μB": 0, "highest_filled_orbital": {"eV": 0.06, "percent_on_the_guest": 0}, "lowest_empty_orbital": {"eV": 5.1, "percent_on_the_guest": 2}}}}, "HSE06": {"moments_and_shares": "Hirshfeld's and Voronoi's, in our DFT code", "nearest_atoms_of_the_replaced_atom_Å": {"O": [2.28, 2.28, 2.28, 2.28, 2.28, 2.28]}, "by_charge": {"+1": {"nearest_atoms_Å": {"O": [2.45, 2.46, 2.46, 2.47, 2.63]}, "guest_off_its_site_Å": 0.05, "largest_move_of_a_host_atom_Å": 0.95, "the_cell's_moment_μB": 0, "highest_filled_orbital": {"eV": 0.03, "percent_on_the_guest": 0}, "lowest_empty_orbital": {"eV": 5.11, "percent_on_the_guest": 2}}, "-1": {"no_atom_moved_in_this_functional": true, "nearest_atoms_Å": {"O": [2.46, 2.46, 2.46, 2.46, 2.46, 2.46]}, "guest_off_its_site_Å": 0.0, "largest_move_of_a_host_atom_Å": 0.19, "the_cell's_moment_μB": 0, "highest_filled_orbital": {"eV": 0.06, "percent_on_the_guest": 0}, "lowest_empty_orbital": {"eV": 6.11, "percent_on_the_guest": 1}}}}, "DD-RSH-CAM": {"moments_and_shares": "Hirshfeld's and Voronoi's, in our DFT code", "nearest_atoms_of_the_replaced_atom_Å": {"O": [2.28, 2.28, 2.28, 2.28, 2.28, 2.28]}, "by_charge": {"+1": {"nearest_atoms_Å": {"O": [2.45, 2.47, 2.47, 2.47, 2.64]}, "guest_off_its_site_Å": 0.06, "largest_move_of_a_host_atom_Å": 0.99, "the_cell's_moment_μB": 0, "highest_filled_orbital": {"eV": 0.04, "percent_on_the_guest": 0}, "lowest_empty_orbital": {"eV": 7.04, "percent_on_the_guest": 3}}, "-1": {"nearest_atoms_Å": {"O": [2.46, 2.47, 2.47, 2.47, 2.47, 2.47]}, "guest_off_its_site_Å": 0.0, "largest_move_of_a_host_atom_Å": 0.19, "the_cell's_moment_μB": 0, "highest_filled_orbital": {"eV": 0.04, "percent_on_the_guest": 0}, "lowest_empty_orbital": {"eV": 7.56, "percent_on_the_guest": 1}}}}}, "structure": {"host": {"relaxed_in": "r²SCAN", "relaxed_by": "our DFT code", "cell": {"a": 10.609}, "sites": [["Y", "8a", 0, 0, 0], ["Y", "24d", 0.2826, 0, 0.25], ["O", "48e", 0.0983, 0.1408, 0.6299]], "starting_structure": "a measured one from the Crystallography Open Database"}, "defect_in_r²SCAN": {"supercell_vectors_Å": [[0.0, 0.0, -10.609], [0.0, 10.609, 0.0], [10.609, 0.0, 0.0]], "the_16_nearest_atoms_from_the_guest_by_charge_Å": {"+1": [["O", -1.15, 1.58, 1.4], ["O", -1.58, -1.44, 1.19], ["O", 1.63, 1.37, -1.22], ["O", 1.49, -1.21, 1.54], ["O", -1.42, 1.19, -1.63], ["O", 0.62, -2.28, -1.13], ["Y", -2.31, 0.01, 2.64], ["Y", -2.64, 2.32, -0.05], ["O", -0.5, -3.31, -1.13], ["Y", 0.02, -2.69, 2.31], ["Y", 0.05, 2.66, -2.38], ["Y", 2.75, -2.45, 0.1], ["Y", 2.45, 0.1, -2.79], ["Y", 0.01, 2.62, 2.95], ["Y", -2.68, -2.94, 0.08], ["Y", 3.02, -0.05, 2.62]], "0": [["O", -1.19, 1.56, 1.41], ["O", 1.58, 1.41, -1.22], ["O", -1.61, -1.47, 1.13], ["O", 1.44, -1.22, 1.57], ["O", -1.46, 1.14, -1.62], ["O", 1.23, -1.73, -1.45], ["Y", -2.35, -0.01, 2.63], ["Y", -2.68, 2.3, -0.05], ["Y", -0.01, 2.65, -2.36], ["Y", -0.04, -2.7, 2.31], ["Y", 2.33, 0.04, -2.75], ["Y", 2.73, -2.43, 0.11], ["Y", -0.04, 2.62, 2.96], ["Y", 2.64, 2.97, -0.05], ["Y", 2.98, -0.05, 2.64], ["Y", -2.68, -3.01, 0.0]], "-1": [["O", 1.18, -1.6, -1.45], ["O", -1.18, 1.6, 1.45], ["O", 1.45, -1.18, 1.6], ["O", -1.6, -1.45, 1.18], ["O", 1.6, 1.45, -1.18], ["O", -1.45, 1.18, -1.6], ["Y", -2.33, 0.02, 2.66], ["Y", -0.02, -2.66, 2.33], ["Y", 2.33, -0.02, -2.66], ["Y", -2.66, 2.33, -0.02], ["Y", 2.66, -2.33, 0.02], ["Y", 0.02, 2.66, -2.33], ["Y", 3.0, -0.03, 2.65], ["Y", -0.03, 2.65, 3.0], ["Y", 2.65, 3.0, -0.03], ["Y", -2.65, -3.0, 0.02]]}}}, "notes": {"on all the methods": ["Charges from +1 to −1 were calculated, in a supercell of 80 atoms whose images lie 10.6 Å apart. There, at one mean-value k-point, away from Γ, VASP relaxed 67 defect structures with PBEsol, and then, with r²SCAN, the best at each charge that the defect held. A relaxation stops, often at its first step in the second functional, once it is predicted to gain under 4 meV more in the first or 8 meV in the second (16 after its first step), and that gain is counted. One that runs out of steps may have up to 50 meV left. The size correction (after Kumagai and Oba) uses a static permittivity of 12.8. Of the structures in PBEsol, 16 began from random distortions on the reported site, at charges of +1 and −1, and twelve of these came to no usable end. Where PBEsol left other forms near the best there, the lowest few were relaxed in r²SCAN too. Last, at +1, eight in PBEsol began with two of the host's O atoms joined, which led to a lower state at a charge of +1. That stage, with its finds carried to nearby charges, lowered the first supercell's own state by 0.89 eV at +1. Each of two sites of Y had its own search through the charges. The numbers here are for the site Y1, on which the defect costs least in r²SCAN, to within 0.05 eV, at a charge of 0.", "The levels on the other site are only for information, and are from r²SCAN's energies in the first supercell, counted from HSE06's valence-band top. On Y2 it costs 0.11 eV more in mid-gap, and has (+1/0) unsettled at 0.23 eV; (0/−1) at 1.07 eV.", "This Sr has no valence electron left to give once the defect's charge is −1, so at +1 the further holes are on the host's atoms.", "Only the nearest neighbours are listed, so longer bonds may be left out.", "An element's sites are numbered in the order in which the structure lists them.", "Every value leaves out spin–orbit coupling, which in r²SCAN hardly changes the host's gap.", "The host was relaxed with its symmetry kept. On a coarser k-mesh that both codes took, VASP's gap with the supercell's PAW files differs from our DFT code's in HSE06 by −0.007 eV (−0.1%), and in DD-RSH-CAM by −0.018 eV (−0.3%).", "DD-RSH-CAM's share of exact exchange comes from the electronic permittivity in r²SCAN, and wasn't made self-consistent. Fitted to the screening in the random-phase approximation on r²SCAN's bands, its inverse range is 1.37 Å⁻¹.", "The search can still miss a lower structure. In 91 settled defects of a random sample, twelve further random starting structures at each charge that they held lowered the least energy at some Fermi level by over 0.1 eV in 11, in r²SCAN's first supercell. The median of those falls was 0.4 eV (17% of the gap), and the largest 1.9 eV. Counting unstable charges too, 27 of 424 states fell by over 0.1 eV. This record's values include no such further random structures.", "To scale any error here, 0.1 eV is 1.8% of this crystal's gap in HSE06. The tests and other runs of ours that the methods' notes cite mostly used earlier builds of the programs."], "on r²SCAN": ["Aligned by the mean electrostatic potential, HSE06's valence-band top lies 0.74 eV below r²SCAN's, and its conduction-band bottom 0.24 eV above r²SCAN's, whose gap is 4.67 eV with the supercell's settings. Unless it is said below, a deep level stays put while those edges move, so its depth changes by that edge's shift.", "With r²SCAN, VASP also relaxed the states that are stable or nearly so in a larger supercell, of 160 atoms whose images lie 15.0 Å apart, and corrected them likewise. That changed their energies by +0.09 eV at +1, +0.01 eV at 0 with the hole trapped and 0.00 eV at −1. The results include those changes, while the structures and the relaxation that follows a capture are the first cell's. Any other charge takes the change of the nearest one that was repeated without a trapped carrier. Counting from the valence-band top, the first cell alone gave (+1/0) unsettled at 0.46 eV; (0/−1) at 1.04 eV.", "The level (+1/0) isn't settled, since if the localised hole comes out too deep, it comes out too near the valence band. The crossing (+1/−1) doesn't depend on that, and lies 0.70 eV above the valence-band top. At the level (0/−1) the hole is localised on a single O (one with 1 Sr and 3 Y neighbours). Its energy is taken from the orbital that it empties, in the distorted cell with that orbital filled, since r²SCAN would spread it out, and moves with the valence-band top from r²SCAN to HSE06.", "At a charge of −1, it has 6 O at 2.46 Å, where Y had 6 O at 2.28 Å. At a charge of 0 the defect has the localised hole. 60% of its orbital is on one O, with 16% on another O nearby. The first O's 3 bonds to Y, of 2.20 to 2.31 Å, lengthen by between 0.06 and 0.15 Å, and its bond to Sr, of 2.46 Å, lengthens by 0.11 Å.", "At a charge of 0 the defect can capture an electron from the conduction-band bottom, which frees 4.62 eV. The atoms then move, by 2.4 amu^½ Å in mass-weighted distance, and give 1.03 eV to phonons, so the emission peaks at 3.60 eV. Of that relaxation, 0.32 eV is the correction for the cell's size, mostly for the ions' polarisation beyond it. The motion and its forces are only those within the cell. By the forces that set off that motion, the phonons' mean energy is 49 meV, and so the Huang–Rhys factor is 21. That makes the band 0.53 eV wide at half its height in the cold, and 0.62 eV at 300 K. The two states' parabolas cross 3.1 eV up, which is the classical barrier to capture without light. Any error in HSE06's gap passes into these energies. Stiff modes rule the phonons' mean energy, so the Huang–Rhys factor is a lower bound. The electron is taken from its band's edge, though by this method it first traps itself in this crystal, by perhaps 0.41 eV, which would lower the zero-phonon line by as much. In our tests of an earlier version of this method in GaN, emission peaks were 0.15 to 0.9 eV too low, or 4 to 26% of its gap.", "By this method a hole also traps itself in the perfect crystal, by 0.51 eV, so no more than the rest of its depth binds it to the defect.", "These numbers aren't settled, and are only for information. Counted from the valence-band top, the runs put the level (+1/0) at 0.38 eV.", "O₂ is taken as no richer than at 1000 K and 1 bar, and all else is at 0 K. With the Fermi level less than 2.91 eV below the conduction-band bottom its energy is below zero, so it would form until it had pushed the Fermi level back.", "HSE06 often makes so wide a gap too narrow, by a few tenths of an eV or, in the widest, by over 2 eV, so levels may lie further from one edge or both than is given, and one just inside the true gap may be missed. The edges' error also passes into the formation energies of charged states, and of those with a shallow or localised carrier.", "The search didn't go past a charge of +1, at which two O are bonded to each other. Such a state can often take a further hole, so a higher charge may be stable.", "The chemical potentials rest on energies at 0 K in r²SCAN, by our DFT code, of the elements, the host and any competing phases, each relaxed within its symmetry and searched for lower magnetic states in small cells. Those phases were picked from lists of known and predicted crystals by earlier calculations and learned potentials' estimates, so one may have been missed. Unmeasured cells that seem to be only the host with a little of the guest weren't counted.", "Between the charges +1 and −1 this Sr's Bader charge changes by only 0.01 e, so the carriers that make that difference probably lie mostly on the host's atoms."], "on HSE06": ["Our DFT code then relaxed the perfect cell and three of the defect's structures in HSE06, on the same lattice. The perfect cell's atoms hardly moved. The valence-band top and the gap of 5.65 eV are HSE06's by our DFT code for the crystal's own cell, whose atoms were relaxed likewise, but on a k-mesh and with its symmetry kept. That hardly changed the gap.", "At each structure's end our DFT code searched for a lower electronic state, with the net spin free. The atoms were held in that search, so it can miss a state that is lower only once they have moved. For the states that count it found none more than 0.03 eV lower.", "With r²SCAN, VASP also relaxed the states that are stable or nearly so in a larger supercell, of 160 atoms whose images lie 15.0 Å apart, and corrected them likewise. That changed their energies by +0.09 eV at +1, +0.01 eV at 0 and 0.00 eV at −1. HSE06 wasn't run in that cell, and its energies at those charges are given the same changes. Any other charge takes the change of the nearest one that was repeated without a trapped carrier. Where its own hole is spread and not trapped, that state takes the change of the one without it.", "As the Fermi level rises through the gap, the defect's charge goes from +1 to −1. (+1/−1) lies 0.85 eV above the valence-band top and 4.81 eV below the conduction-band bottom. It takes more than one electron at once (negative U), and there the charge 0 lies 0.19 eV higher.", "Counting from the valence-band top, the study from r²SCAN's energies, in the same gap, has (+1/0) unsettled at 0.38 eV; (0/−1) at 1.03 eV. That study's energy at a charge of 0 isn't plain r²SCAN's, whose self-interaction tends to spread a carrier. The trapped hole's energy is taken from its orbital, as calculated in the same structure without that carrier.", "At a charge of −1, it has 6 O at 2.46 Å, where Y had 6 O at 2.28 Å.", "The defect's own relaxation in HSE06 gained 0.03 eV at +1, 0.01 eV at 0 and 0.00 eV at −1. With self-interaction taken out, the study in r²SCAN traps a hole 1.03 eV from the valence-band top, at a charge of 0. Methods can differ by half an eV or more on such a carrier, even on one structure.", "The following capture's numbers are only for information, and aren't settled, since one of its two states isn't counted as stable. At a charge of 0 the defect can capture an electron from the conduction-band bottom, which frees 5.00 eV. The atoms then move, by 2.7 amu^½ Å in mass-weighted distance, and give 1.26 eV to phonons, so the emission peaks at 3.74 eV. Of that relaxation, 0.32 eV is the correction for the cell's size, mostly for the ions' polarisation beyond it. The motion and its forces are only those within the cell. By the forces that set off that motion, the phonons' mean energy is 48 meV, and so the Huang–Rhys factor is 26. That makes the band 0.58 eV wide at half its height in the cold, and 0.68 eV at 300 K. The two states' parabolas cross 2.8 eV up, which is the classical barrier to capture without light. Any error in HSE06's gap passes into these energies. This capture is at the level (0/−1), 0.66 eV above the valence-band top and 5.00 eV below the conduction-band bottom. That isn't among the levels above, since the state at a charge of 0 misses being stable by 0.19 eV where it comes nearest.", "HSE06 often makes so wide a gap too narrow, by a few tenths of an eV or, in the widest, by over 2 eV, so levels may lie further from one edge or both than is given, and one just inside the true gap may be missed.", "The search didn't go past a charge of +1, at which two O are bonded to each other. Such a state can often take a further hole, so a higher charge may be stable."], "on DD-RSH-CAM": ["Our DFT code then relaxed the perfect cell and three of the defect's structures in DD-RSH-CAM, on the same lattice. The perfect cell's atoms moved by up to 0.01 Å, which gained 0.03 eV, and the defect's structures were given the same moves beforehand. The valence-band top and the gap of 7.08 eV are DD-RSH-CAM's by our DFT code for the crystal's own cell, whose atoms were relaxed likewise, but on a k-mesh and with its symmetry kept. That hardly changed the gap. DD-RSH-CAM's share of exact exchange falls from 100% at short range to 27% at long range, which is the inverse of the crystal's electronic permittivity, and is half way between at 0.3 Å.", "At each structure's end our DFT code searched for a lower electronic state, with the net spin free. The atoms were held in that search, so it can miss a state that is lower only once they have moved. For the states that count it found none more than 0.03 eV lower.", "With r²SCAN, VASP also relaxed the states that are stable or nearly so in a larger supercell, of 160 atoms whose images lie 15.0 Å apart, and corrected them likewise. That changed their energies by +0.09 eV at +1, +0.01 eV at 0 and 0.00 eV at −1. DD-RSH-CAM wasn't run in that cell, and its energies at those charges are given the same changes. Any other charge takes the change of the nearest one that was repeated without a trapped carrier. Where its own hole is spread and not trapped, that state takes the change of the one without it.", "As the Fermi level rises through the gap, the defect's charge goes from +1 to −1. (+1/−1) lies 1.93 eV above the valence-band top and 5.15 eV below the conduction-band bottom. It takes more than one electron at once, but there the charge 0 lies 0.02 eV higher, so near that a negative U isn't shown.", "Counting from the valence-band top, the study from r²SCAN's energies, in HSE06's gap of 5.7 eV, has (+1/0) unsettled at 0.38 eV; (0/−1) at 1.03 eV. That puts (0/−1) 4.62 eV below HSE06's conduction-band bottom. That study's energy at a charge of 0 isn't plain r²SCAN's, whose self-interaction tends to spread a carrier. The trapped hole's energy is taken from its orbital, as calculated in the same structure without that carrier.", "At a charge of −1, it has 6 O at 2.47 Å, where Y had 6 O at 2.28 Å.", "The defect's own relaxation in DD-RSH-CAM gained 0.09 eV at +1, 0.07 eV at 0 and 0.00 eV at −1. With self-interaction taken out, the study in r²SCAN traps a hole 1.03 eV from the valence-band top, at a charge of 0. Methods can differ by half an eV or more on such a carrier, even on one structure.", "The following capture's numbers are only for information, and aren't settled, since one of its two states isn't counted as stable. At a charge of 0 the defect can capture an electron from the conduction-band bottom, which frees 5.17 eV. The atoms then move, by 2.9 amu^½ Å in mass-weighted distance, and give 1.36 eV to phonons, so the emission peaks at 3.80 eV. Of that relaxation, 0.34 eV is the correction for the cell's size, mostly for the ions' polarisation beyond it. The motion and its forces are only those within the cell. By the forces that set off that motion, the phonons' mean energy is 48 meV, and so the Huang–Rhys factor is 28. That makes the band 0.60 eV wide at half its height in the cold, and 0.71 eV at 300 K. The two states' parabolas cross 2.7 eV up, which is the classical barrier to capture without light. Any error in DD-RSH-CAM's gap passes into these energies. This capture is at the level (0/−1), 1.91 eV above the valence-band top and 5.17 eV below the conduction-band bottom. That isn't among the levels above, since the state at a charge of 0 misses being stable by 0.02 eV where it comes nearest. In that state, with one unpaired electron and 84% of the atoms' spin on one O, it has 6 O at 2.39 to 2.59 Å, where Y had 6 O at 2.28 Å.", "In our tests on oxides of Zn, Cd or main-group metals, DD-RSH-CAM's gap was usually wider than the measured one, in nine of them by 0.7 eV on average. So this gap may be too wide, and levels may lie nearer one edge or both than is given."]}, "run_times": ["HSE06 single point, with a search for lower states, in our DFT code, 2 runs (80 atoms): 388 to 636 s each on 8 vCPUs (AMD EPYC, Intel Xeon).", "HSE06 relaxation, with a search for lower states, in our DFT code, 4 runs (80 atoms): 232 to 1,036 s each on 8 vCPUs (AMD EPYC).", "HSE06 band edges of the host in our DFT code (40 atoms): 54 s on 16 vCPUs (AMD EPYC).", "HSE06 relaxation of the host's own cell in our DFT code (40 atoms): 318 s on 8 vCPUs (Intel Xeon).", "HSE06 band edges of the host in our DFT code (40 atoms): 151 s on 8 vCPUs (Intel Xeon).", "DD-RSH-CAM single point, with a search for lower states, in our DFT code, 2 runs (80 atoms): 299 to 528 s each on 8 vCPUs (AMD EPYC).", "DD-RSH-CAM relaxation, with a search for lower states, in our DFT code, 4 runs (80 atoms): 414 to 2,694 s each on 8 vCPUs (AMD EPYC, Intel Xeon).", "DD-RSH-CAM band edges of the host in our DFT code (40 atoms): 93 s on 16 vCPUs (AMD EPYC).", "DD-RSH-CAM relaxation of the host's own cell in our DFT code (40 atoms): 278 s on 8 vCPUs (AMD EPYC).", "DD-RSH-CAM band edges of the host in our DFT code (40 atoms): 675 s on 8 vCPUs (Intel Xeon).", "HSE06 single point of a reference in our DFT code, 2 runs (1 to 2 atoms): 17 to 32 s each on 8 vCPUs (AMD EPYC).", "r²SCAN single point, with a search for lower states, in our DFT code, 4 runs (80 atoms): 51 to 135 s each on 8 vCPUs (AMD EPYC, Intel Xeon).", "r²SCAN single point of a reference in our DFT code, 2 runs (1 to 2 atoms): 3 to 11 s each on 8 vCPUs (AMD EPYC, Intel Xeon)."]}